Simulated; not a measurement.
{"formula": "SnGeO3", "space_group": "R-3", "property": "Mössbauer parameters", "of": {"nucleus": "119Sn"}, "method": {"name": "r²SCAN+rVV10", "program": "dft", "known_error": "In our tests its isomer shifts missed 27 measured ones by 0.12 mm/s on average, and its splittings were typically a quarter off, and too large for tin(II)."}, "notes": ["The parameters are for atoms at rest. The splitting has the sign of eQVzz, for the excited nucleus's tabulated quadrupole moment Q of −132 mb (Stone, IAEA, INDC(NDS)-0833, 2021).", "The isomer shift is against CaSnO₃ or SnO₂, from the density at the nucleus by a straight line that is fitted to measured shifts. How well it ranks similar crystals hasn't been tested.", "Spin–orbit coupling is left out, which can move the gradients at and beside Sn. In our tests it moved some heavy elements' by next to nothing, and Bi's in Bi₂Se₃ by over half.", "The remaining notes are on the crystal's structure and ground state.", "The gap in r²SCAN+rVV10 is typically 20 to 30% too narrow, by our tests."], "caution": "The crystal's structure or ground state is in some doubt; see the notes after the results.", "structure": {"cell": {"a": 4.924, "c": 20.86}, "sites": [["Sn", "6c", 0, 0, 0.1055], ["Ge", "6c", 0, 0, 0.3332], ["O", "18f", 0.0005, 0.3638, 0.0499]], "relaxed_in": "r²SCAN+rVV10", "starting_structure": "a calculated one from the Open Quantum Materials Database"}, "values": {"sites": {"Sn": {"isomer_shift_mm_per_s": 2.92, "quadrupole_splitting_mm_per_s": 2.0, "Vzz_1e21_V_per_m2": -24.1, "asymmetry": 0, "Vzz_axis": "along c"}}}, "ground_state": {"method": "r²SCAN+rVV10", "program": "dft", "energy_above_hull_meV_per_atom": 22, "magnetic_order": "none"}, "notes_on_the_results": {"notes": ["By Löwdin's projections, Sn's valence shell holds 1.65 s and 1.41 p electrons, of which the p orbital along the axis of Vzz holds 0.68 electrons, and the two across it 0.37 each on average. These counts move charge from anions to cations, so they compare only between sites with like neighbours, and to about 0.03 electron. They can explain a change of tens of percent in a gradient, but no smaller one. In a few test crystals an s electron was worth about +3.6 mm/s of shift, and a p electron −0.4.", "The remaining notes are on the crystal's structure and ground state.", "Only estimates put some other structures of this formula higher, so one may still be lower. They rest partly on a stored DFT result in the DFT code's r²SCAN, shifted by a fit to the scale of the DFT code's r²SCAN+rVV10, and partly on structures that a learned potential relaxed, and DFT didn't."]}, "run_times": {"this_property": ["r²SCAN+rVV10 single point with electric field gradients (10 atoms, 320 k-points): 23 s on 4 vCPUs (Intel Xeon).", "r²SCAN+rVV10 single point (10 atoms, 320 k-points): 26 s on 4 vCPUs (AMD EPYC).", "Together these used 3.3 vCPU-minutes."]}}